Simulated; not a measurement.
{"formula": "Ba4PI2Br", "space_group": "P2/m", "property": "band gap", "method": {"name": "HSE06, without phonons or spin–orbit coupling, but for the values that name the coupling", "program": "dft", "known_error": "In our tests HSE06 closed several narrow gaps, of up to 0.3 eV, and an optical one of 0.75 eV. A zero can also be false where the real crystal has a lower symmetry."}, "notes": ["The calculation keeps the crystal's symmetry, so it could miss a gap that needs orbitals or charges to order, or atoms to pair."], "values": {"band_gap_eV": 0.0, "band_gap_with_spin_orbit_eV": 0.0}, "structure": {"cell": {"a": 8.159, "b": 4.702, "c": 8.496, "beta": 108.47}, "sites": [["Ba", "2m", 0.242, 0, 0.7787], ["Ba", "2n", 0.222, 0.5, 0.2115], ["P", "1a", 0, 0, 0], ["I", "1f", 0, 0.5, 0.5], ["I", "1g", 0.5, 0, 0.5], ["Br", "1e", 0.5, 0.5, 0]], "relaxed_in": "r²SCAN+rVV10", "starting_structure": "a calculated one from the Alexandria database"}, "ground_state": {"method": "r²SCAN+rVV10", "program": "dft", "energy_above_hull_meV_per_atom": 16, "band_gap_eV": 0.0, "band_gap_with_spin_orbit_eV": 0.0, "magnetic_order": "none"}, "notes_on_the_results": {"notes": ["When HSE06 is made self-consistent with spin–orbit coupling, there is still no gap."]}, "run_times": {"this_property": ["HSE06 single point with band energies (8 atoms, 54 k-points, bands at 8 k-points): 41 s on 16 vCPUs (Intel Xeon).", "r²SCAN+SOC single point with band energies (8 atoms, 100 k-points, with a search for the band edges over many further k-points): 29 s on 16 vCPUs (Intel Xeon).", "HSE06+SOC single point with band energies (8 atoms, 54 k-points, bands at 2 k-points): 3.1 min on 32 vCPUs (Intel Xeon).", "r²SCAN single point (8 atoms, 32 k-points): 11 s on 4 vCPUs (Intel Xeon).", "r²SCAN single point (8 atoms, 288 k-points): 11 s on 16 vCPUs (Intel Xeon).", "r²SCAN single point with band energies (8 atoms, 144 k-points, bands at 236 k-points): 20 s on 16 vCPUs (Intel Xeon).", "Together these used 2.1 vCPU-hours."]}}